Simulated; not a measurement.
{"formula": "La4AsP2O", "space_group": "Cmcm", "property": "Bader charges", "method": {"name": "r²SCAN+rVV10, with Bader's analysis of the density", "program": "our DFT code", "known_error": "In our tests on over 100 crystals, our DFT code's and VASP's mean charges of an element differed by 0.01 e in the median, and by about 0.3 e at most, in perchlorates, where our DFT code's match a calculation with all the electrons."}, "notes": ["Sites are numbered by element in the order of the structure's list, and are given only where an element's atoms differ by 0.05 e or more.", "A Bader charge is not an oxidation state: in a salt it's usually smaller, and in an alloy it also counts how the atoms share the space.", "Our own script averages the atoms' charges, and gives any maximum of the density on a bond between two like atoms of a non-metal or metalloid to those atoms.", "Electrons between the atoms, as in an electride, count as an atom's unless the density has a maximum there."], "values": {"mean_charges_e": {"La": 1.7, "As": -1.8, "P": -1.81, "O": -1.37}, "charges_of_unlike_sites_e": {"La1": 1.59, "La2": 1.81, "La3": 1.69}, "mean_basin_volumes_Å3": {"La": 23.2, "As": 40.7, "P": 32.2, "O": 14.3}}, "structure": {"cell": {"a": 4.206, "b": 13.729, "c": 14.683}, "sites": [["La", "4a", 0, 0, 0], ["La", "4c", 0, 0.4329, 0.25], ["La", "8f", 0, 0.2693, 0.6259], ["As", "4c", 0, 0.1079, 0.25], ["P", "8f", 0, 0.3642, 0.0577], ["O", "4c", 0, 0.8403, 0.25]], "relaxed_in": "r²SCAN+rVV10", "starting_structure": "a calculated one from the Alexandria database"}, "ground_state": {"method": "r²SCAN+rVV10", "program": "our DFT code", "energy_above_hull_meV_per_atom": 50, "magnetic_order": "none"}, "run_times": {"this_property": ["Our DFT code, r²SCAN+rVV10 single point with Bader charges (16 atoms, 240 k-points): 25 s on 16 vCPUs (AMD EPYC)."]}}